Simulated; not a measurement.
{"formula": "Fr3Ca2I2Br5", "space_group": "I4/mmm", "property": "spin–orbit splittings at the band edges", "method": {"name": "r²SCAN with spin–orbit coupling", "program": "dft", "known_error": "In our tests on 11 semiconductors with no atom heavier than tellurium, r²SCAN's split-off energies were typically 5% under the measured ones (in Carrier and Wei, arXiv:cond-mat/0403409), while its gaps are usually too narrow, and its spin splittings have had only one test against measurement (Sakano et al., arXiv:1205.3005)."}, "notes": ["The bands, and so the gap, were made self-consistent with spin–orbit coupling, with no atom moved.", "The crystal has an inversion, which with time reversal keeps every level twofold, so no band's spins are split.", "The remaining notes are on the crystal's structure and ground state.", "Nearly all the compounds of Fr from which the hull is built are copies of like elements' compounds, so a missing competing phase is likelier than usual.", "The gap of a halide in r²SCAN+rVV10 is typically 25 to 35% too narrow, by our tests.", "With spin–orbit coupling a gap in r²SCAN+rVV10 is usually too narrow, so it needn't be nearer the real one than the gap without."], "values": {"r²SCAN_gap_without_the_coupling_eV": 4.73, "r²SCAN_gap_with_the_coupling_eV": 4.43, "valence_top_at": "Γ", "conduction_bottom_at": "Γ", "valence_spin_splitting_meV": 0, "valence_spin_splitting_coefficient_α_eV_Å": 0, "conduction_spin_splitting_meV": 0, "conduction_spin_splitting_coefficient_α_eV_Å": 0}, "structure": {"cell": {"a": 5.685, "c": 30.47}, "sites": [["Fr", "2a", 0, 0, 0], ["Fr", "4e", 0, 0, 0.1769], ["Ca", "4e", 0, 0, 0.4061], ["I", "4e", 0, 0, 0.3043], ["Br", "2b", 0, 0, 0.5], ["Br", "8g", 0, 0.5, 0.0908]], "relaxed_in": "r²SCAN+rVV10", "starting_structure": "a guess, made by putting other elements into another crystal's structure, with its cell estimated from like compounds, by learned potentials and a fit to DFT's volumes"}, "ground_state": {"method": "r²SCAN+rVV10", "program": "dft", "energy_above_hull_meV_per_atom": 0, "magnetic_order": "none"}, "notes_on_the_results": {"notes": ["Without the coupling, neither edge is a threefold level that lies clear of the other bands, so no split-off energy is given."]}, "run_times": {"this_property": ["r²SCAN single point, 2 runs (12 atoms): 13 s (25 k-points) and 28 s (100 k-points) on 4 vCPUs (Intel Xeon).", "r²SCAN single point with band energies, 2 runs (12 atoms, 25 k-points): 29 s (bands at 16 k-points) and 38 s (bands at 26 k-points) on 4 vCPUs (Intel Xeon).", "r²SCAN+SOC single point with band energies (12 atoms, 25 k-points, with a search for the band edges over many further k-points): 5.8 min on 16 vCPUs (Intel Xeon).", "Together these used 1.7 vCPU-hours."]}}